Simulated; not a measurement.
{"formula": "BiGaO3", "space_group": "Pcca", "property": "lattice thermal conductivity", "of": {"temperature_K": 600}, "method": {"name": "the phonons' Boltzmann equation with three-phonon, four-phonon and isotope scattering, and wave-like tunnelling between branches, on forces from r²SCAN", "program": "The DFT code, phono3py 4.13 and FourPhonon 1.3, with our own scripts for the force constants", "known_error": "In our test of r²SCAN near 300 K on 7 crystals with such strongly damped phonons, it was typically a factor of 1.4 from the measured value, and mostly too low."}, "notes": ["The conductivity is a mean over directions, for the perfect lattice as it is at 0 K, whether or not that survives to this temperature.", "The force constants were fitted to the forces in 70 randomly displaced supercells, with Born charges found by perturbation theory with r²SCAN.", "The strongest bonds set the cubic forces' share, which says little of a loosely held atom.", "The carriers' medians are weighted by the heat that each mode carries, and that of the free path needn't be the product of the other two. These medians follow whichever modes still carry the heat, so more scattering can raise them.", "Branches are counted from the lowest at each wavevector.", "The phonons' mesh has 315 wavevectors, and a listed mode's share of the heat is that of all its equivalent wavevectors together. The modes nearest Γ also stand for the longer waves that the mesh misses, so their shares, and those of the lowest frequencies, depend on the mesh. The four-phonon rates are sampled at random, so the lifetime and share of a mode that is scattered mostly that way can be far off.", "Tunnelling between branches is in the conductivity, and is left out of the shares of the heat and of the medians. Tunnelling isn't calculated again for any figure in grains, with one isotope or without four-phonon scattering.", "The grains' walls are taken to scatter every phonon.", "Wavevectors q are in the reciprocal axes of the conventional cell.", "The vibrations are calculated without spin–orbit coupling, which can shift them with such heavy atoms.", "The remaining notes are on the crystal's structure and ground state.", "The measured crystal that matches it was made under high pressure, and may be only metastable at normal pressure.", "With spin–orbit coupling a gap in r²SCAN is usually too narrow, so it needn't be nearer the real one than the gap without."], "caution": "Some of these results are doubtful; see the notes after them.", "structure": {"cell": {"a": 5.433, "b": 5.14, "c": 9.969}, "sites": [["Bi", "4d", 0.25, 0, 0.1106], ["Ga", "4e", 0.25, 0.5, 0.3573], ["O", "4c", 0, 0.3624, 0.25], ["O", "8f", 0.0973, 0.2311, 0.9479]], "relaxed_in": "r²SCAN", "starting_structure": "a measured one from the Crystallography Open Database"}, "values": {"conductivity_W_per_m_K": 1.7, "conductivity_by_axis_W_per_m_K": {"a": 2.3, "b": 1.7, "c": 1.2}, "isotopically_pure_conductivity_W_per_m_K": 1.7, "conductivity_in_100_nm_grains_W_per_m_K": 1.6, "lattice_thermal_diffusivity_mm2_per_s": 0.62, "isochoric_heat_capacity_MJ_per_m3_K": 2.79, "heat_carriers": {"median_free_path_nm": 4.5, "median_speed_km_per_s": 2.0, "median_lifetime_ps": 2.9, "percent_of_heat_capacity_that_carries_half_the_heat": 1.7}, "frequency_below_which_heat_is_carried_cm-1": {"50%": 52, "90%": 354}, "percent_of_heat_by_frequency_cm-1": {"0 to 50": 49, "50 to 100": 19, "100 to 150": 8, "150 to 200": 5, "200 to 250": 5, "250 to 300": 3, "300 to 350": 1, "350 to 400": 2, "400 to 450": 2, "450 to 500": 3, "over 500": 3}, "percent_of_heat_by_branch": {"1": 25, "2": 16, "3": 5, "4": 9, "5": 3, "6": 1, "7 to 60": 40}, "modes_that_carry_the_most_heat": [{"branch": 1, "at": "q = (1/7, 0, 0)", "equivalent_wavevectors": 2, "frequency_cm-1": 18, "speed_km_per_s": 2.2, "lifetime_ps": 32, "percent_of_heat": 3.0}, {"branch": 4, "at": "q = (0, 0, 1/5)", "equivalent_wavevectors": 2, "frequency_cm-1": 25, "speed_km_per_s": 3.6, "lifetime_ps": 17, "percent_of_heat": 2.9}, {"branch": 1, "at": "q = (1/7, 1/9, 1/5)", "equivalent_wavevectors": 8, "frequency_cm-1": 26, "speed_km_per_s": 2.0, "lifetime_ps": 14, "percent_of_heat": 2.9}, {"branch": 2, "at": "q = (1/7, 1/9, 0)", "equivalent_wavevectors": 4, "frequency_cm-1": 29, "speed_km_per_s": 2.3, "lifetime_ps": 18, "percent_of_heat": 2.7}, {"branch": 1, "at": "q = (1/7, 0, 1/5)", "equivalent_wavevectors": 4, "frequency_cm-1": 24, "speed_km_per_s": 2.1, "lifetime_ps": 19, "percent_of_heat": 2.5}, {"branch": 2, "at": "q = (1/7, 0, 0)", "equivalent_wavevectors": 2, "frequency_cm-1": 23, "speed_km_per_s": 2.4, "lifetime_ps": 18, "percent_of_heat": 2.0}, {"branch": 1, "at": "q = (1/7, 1/9, 0)", "equivalent_wavevectors": 4, "frequency_cm-1": 27, "speed_km_per_s": 2.6, "lifetime_ps": 9.9, "percent_of_heat": 1.9}, {"branch": 2, "at": "q = (0, 1/9, 1/5)", "equivalent_wavevectors": 4, "frequency_cm-1": 22, "speed_km_per_s": 2.3, "lifetime_ps": 12, "percent_of_heat": 1.6}], "heat_capacity_weighted_anharmonic_linewidth_percent_of_frequency": 6.3, "cubic_forces_at_classical_thermal_displacements_percent_of_harmonic": 22, "four_phonon_percent_of_heat_carrying_phonons_scattering": 21, "tunnelling_percent_of_conductivity": 36}, "ground_state": {"method": "r²SCAN", "program": "dft", "energy_above_hull_meV_per_atom": 16, "magnetic_order": "none"}, "notes_on_the_results": {"notes": ["The conductivity would be 20% higher without four-phonon scattering, and 1% lower in the relaxation-time approximation.", "Our own correction for the longest sound waves, which phono3py's mesh samples poorly, gives 8% of the conductivity.", "At 600 K its phonons are strongly damped. Heat then also shifts their frequencies, which is left out, and can change the value by a third or more.", "In its harmonic spectrum, by frozen waves, a mode at Γ or on the zone's boundary is too soft, beside the calculation's noise, to be sure of its frequency or that it's real.", "The remaining notes are on the crystal's structure and ground state.", "Only estimates put some other structures of this formula higher, so one may still be lower. They rest partly on a stored DFT result in the DFT code's r²SCAN+rVV10, shifted by a fit to the scale of the DFT code's r²SCAN, and partly on a structure that a learned potential relaxed, and DFT didn't.", "Without spin–orbit coupling, a wide gap in r²SCAN of an oxide of Bi is typically within about 10% of the measured edge of absorption."]}, "run_times": {"this_property": ["Drawing of randomly displaced supercells: 2 s on 4 vCPUs (AMD EPYC).", "r²SCAN single point, 74 runs: from 7 s (60 atoms, 6 k-points) to 31 s (100 atoms, 2×2×2 k-mesh) on 16 vCPUs (AMD EPYC), summing to 20 min.", "r²SCAN DFPT permittivity and Born charges with their ground state (20 atoms, 72 k-points, further k-points of its own for the field's response): 23 s on 16 vCPUs (AMD EPYC).", "phono3py and FourPhonon, phonon Boltzmann transport with three-phonon scattering and randomly sampled four-phonon processes, after a fit of force constants to given forces (20 atoms, 315 three-phonon q-points): 4.9 min on 16 vCPUs (AMD EPYC).", "Together these used 6.8 vCPU-hours."]}}